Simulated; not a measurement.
{"formula": "BaMg4Sn2", "space_group": "P4_2/mnm", "property": "optical response and colour of a metal", "method": {"name": "r²SCAN", "program": "dft", "known_error": "In our tests on 21 metals, its reflectance near 633 nm missed the measured one by 4 percentage points in the median, but by 19 to 28 in copper, TiN and AuAl₂, and in an earlier test by 38 in VN."}, "notes": ["The spectrum is that of independent particles, without local fields or spin–orbit coupling. The free electrons' damping isn't calculated, but taken as 0.1 eV. The transitions between bands are smeared by 0.1 eV, and their lifetimes, which would smooth peaks and dips, are left out.", "A reflectance is a flat surface's at normal incidence, and the colour is that of its mirror reflection in daylight. They and ε are means over polarisations. The film is free-standing and has that mean ε, and the sunlight is AM1.5G. The sphere is far smaller than the wavelength, and a value for a range is a mean over photon energy.", "The lowest plasmon is taken as the first energy at which ε₁ rises through zero with an ε₂ under 2, or under 5 if that zero is sharp. The strongest peak of energy loss can lie far higher. Over 8 eV ε₁ often grazes zero, so the plasmon can be many eV wide, and another zero could have counted. Its energy hasn't been tested against measurement."], "structure": {"cell": {"a": 9.095, "c": 4.668}, "sites": [["Ba", "2a", 0, 0, 0], ["Mg", "8i", 0.158, 0.5866, 0], ["Sn", "4f", 0.2832, 0.2832, 0]], "relaxed_in": "r²SCAN", "starting_structure": "a calculated one from the Alexandria database"}, "values": {"unscreened_plasma_energy_of_free_electrons_eV": 2.87, "least_unscreened_plasma_energy_over_polarisations_eV": 2.59, "polarisation_of_plasmon_and_onset": "across c", "lowest_plasmon_eV": 11.18, "interband_onset_eV": null, "reflectance_percent": {"450 nm": 58, "550 nm": 60, "633 nm": 57, "650 nm": 57}, "permittivity_at_633_nm": {"ε1": 1.3, "ε2": 26}, "interband_ε2": {"0.5 eV": 40, "0.75 eV": 36, "1 eV": 21, "1.25 eV": 24, "1.5 eV": 28, "2 eV": 26, "3 eV": 14, "5 eV": 4.3}, "colour_CIELAB": {"L*": 81, "a*": -1, "b*": 1, "C*": 1}, "sunlight_absorbed_by_an_opaque_piece_percent": 42, "daylight_through_a_10_nm_film_percent": 19, "width_of_hyperbolic_range_eV": 0.0, "absorption_of_a_small_sphere_in_water_um2_per_um3": {"400 to 700 nm": 14, "700 to 1350 nm": 4.5}, "mean_interband_ε2_from_800_to_2500_nm": 29}, "ground_state": {"method": "r²SCAN", "program": "dft", "energy_above_hull_meV_per_atom": 19, "magnetic_order": "none"}, "notes_on_the_results": {"notes": ["The free electrons' plasma energy is 2.87 eV (3.0 across c and 2.6 along c). The plasmon is given for light polarised across c, where the crystal conducts best. That polarisation's ε₁ first rises through zero at 0.45 eV, but with an ε₂ of 55 that is too damped to count as a plasmon. The lowest zero that is sharp, or has little loss, is the plasmon at 11.18 eV.", "Up to 8 eV, the mean ε₂ of the transitions between bands has a local peak of 29 at 1.5 eV. For light polarised across c, the ε₂ of the transitions between bands is already over 1 at 0.3 eV, the lowest energy that is looked at, so no onset is given. A clear window, in which it stays under 1 just above the plasmon, is looked for only where the plasmon lies under 5 eV.", "At 633 nm, by axis, ε is −1.4 + 23i across c and 6.5 + 32i along c.", "The absorption of a small sphere of it in water has no strong, clear peak between 0.5 and 5 eV, but rises to 122 μm² per μm³ by 5 eV. The sphere's plasmon needs ε₁ near −3.5 and a small ε₂.", "From 1.58 eV to 2.09 eV, ε₁ is negative for one polarisation and positive for another, and that is the widest of several such stretches. But to count as hyperbolic it has to be larger in size than ε₂ in both, and no such range is 0.05 eV wide. Within that stretch it comes nearest at 1.72 eV, where ε is −2.7 + 25i across c and 14 + 29i along c."]}, "run_times": {"this_property": ["r²SCAN single point with independent-particle optics (14 atoms, 160 k-points, 80-point k-mesh for the optics, 197 bands, k·p interpolation between the k-points): 1.9 min on 4 vCPUs (AMD EPYC)."]}}